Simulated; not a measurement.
{"formula": "Li2UN2", "space_group": "P-3m1", "property": "lattice thermal conductivity", "of": {"temperature_K": 300}, "method": {"name": "the phonons' Boltzmann equation with three-phonon, four-phonon and isotope scattering but none by electrons or spins, and wave-like tunnelling between branches, on forces from r²SCAN", "program": "The DFT code, phono3py 4.13 and FourPhonon 1.3, with our own scripts for the force constants", "known_error": "Our test against measurement left out runs that failed such a check."}, "notes": ["The crystal is taken as perfectly ordered, and any mixing of its elements on one kind of site, as in a solid solution, would usually lower the conductivity, and greatly if their masses differ widely.", "The forces are those of the antiferromagnetic state that was calculated, at 0 K. Heat that the spins carry is left out, and so is their scattering of phonons. That scattering would lower the lattice's part, above all where the spins are disordered. In r²SCAN the crystal has no gap, or one of under 0.1 eV. Heat that electrons carry, which is most of a good metal's, is left out, and so is their scattering of phonons. In our test, InAs, InSb and black phosphorus, whose calculated gaps are under 0.1 eV, came within 13% of their measured conductivities. Cu, TiC and θ-TaN came within 15% of the lattice's part in published calculations that have that scattering, but W was 4 times as high. Al was about 2 to 3.5 times as high as published even without it. TiN, HfN, TaC and NbC, which were checked for their high values, were 4 to 9 times as high as published lattice parts.", "The supercells' electrons are smeared by 0.2 eV, which weakens any anomaly that comes from the Fermi surface.", "Wavevectors q are in the reciprocal axes of the conventional cell.", "The vibrations are calculated without spin–orbit coupling, which can shift them with such heavy atoms.", "The remaining notes are on the crystal's structure and ground state.", "A partly filled 5f shell has several states in r²SCAN, and a calculation can end in one that is up to 0.1 eV per atom above the lowest, with another gap and another ranking of the magnetic orders. In our tests, r²SCAN's volumes for metals with moments on uranium ran from 4% too small to 7% too large. In our tests against measurement, r²SCAN bound U₂N₃ too strongly, by 0.12 to 0.15 eV per atom, though it had UN's formation energy right.", "DFT can miss strong correlation in the 5f bands of uranium, so the real states at the Fermi level may be quite different.", "r²SCAN can give a metal moments that are too large, or that the real one lacks, and can choose the wrong order."], "caution": "Some of these results are doubtful; see the notes after them.", "values": {"conductivity_W_per_m_K": null}, "structure": {"cell": {"a": 3.507, "c": 5.509}, "sites": [["Li", "2d", "1/3", "2/3", 0.3959], ["U", "1a", 0, 0, 0], ["N", "2d", "1/3", "2/3", 0.772]], "relaxed_in": "r²SCAN", "starting_structure": "a calculated one from the Materials Project"}, "ground_state": {"method": "r²SCAN", "program": "dft", "energy_above_hull_meV_per_atom": 42, "magnetic_order": "antiferromagnetic", "kind_of_order_is_decided_in_this_method": false}, "notes_on_the_results": {"notes": ["The conductivity isn't settled, since the fitted force constants miss the harmonic forces by 6.9%, where the limit is 5%. That is a failure of the fit, which in a magnet or a metal can come of the electrons changing their state as the atoms move.", "The fitted force constants miss the cubic forces by 42.2%, where the limit is 25%. That is a failure of the fit, which in a magnet or a metal can come of the electrons changing their state as the atoms move. The solution itself came to 4.90 W/(m K), as a mean over directions. That and the figures below may be far off, and count as no values. The force constants were fitted to the forces in 24 randomly displaced supercells, without the long-range forces of Born charges, which need a gap.", "By direction, the solution came to 5.44 W/(m K) in the plane of a and b, and 3.82 along c.", "The heat capacity is 2.86 MJ/(m³ K). In displacements as large as classical thermal motion's, the cubic forces are 19% of the harmonic ones. The strongest bonds set that figure, which says little of a loosely held atom. Over all the modes, most of which carry little heat, the phonons' widths are on average 5.9% of their frequencies. Four-phonon collisions make 7% of the scattering of those that carry the heat.", "Half of the heat is carried by phonons below 69 cm⁻¹, and nine tenths below 141, in a spectrum that reaches 535 and whose widest gap runs from 392 to 441. Half is carried by free paths of over 19 nm, in modes that hold 1.4% of the heat capacity. Half is carried by phonons that are faster than 2.6 km/s, and half by those that live longer than 6.8 ps. These medians follow whichever modes still carry the heat, so more scattering can raise them.", "By frequency, in steps of 25 cm⁻¹ from zero, the shares of the heat are 9, 27, 18, 19, 13, 7, 1, 0, 1 and 1%, with 5% above 250. By branch, counted from the lowest at each wavevector, the first 6 carry 19, 33, 40, 1, 1 and 1%, and the other 9 together 4%.", "These are the 8 modes with the largest shares of the heat on this mesh of 2,475 wavevectors, each with its number of equivalent wavevectors, its frequency, speed and lifetime, and their joint share: branch 3 at q = (0, 0, 1/11), ×2, 27 cm⁻¹, 4.7 km/s, 130 ps, 5.5%; branch 3 at q = (1/15, 0, 0), ×6, 37 cm⁻¹, 5.1 km/s, 20 ps, 3.7%; branch 3 at q = (0, 1/15, 1/11), ×6, 48 cm⁻¹, 4.8 km/s, 19 ps, 2.6%; branch 2 at q = (1/15, 0, 0), ×6, 23 cm⁻¹, 3.2 km/s, 30 ps, 2.3%; branch 1 at q = (1/15, 0, 0), ×6, 21 cm⁻¹, 3.0 km/s, 34 ps, 2.2%; branch 2 at q = (1/15, 0, 1/11), ×6, 32 cm⁻¹, 3.3 km/s, 32 ps, 2.0%; branch 1 at q = (1/15, 0, 1/11), ×6, 26 cm⁻¹, 3.0 km/s, 37 ps, 1.9%; branch 3 at q = (1/15, 0, 1/11), ×6, 42 cm⁻¹, 4.4 km/s, 12 ps, 1.4%. The modes nearest Γ also stand for the longer waves that the mesh misses, so their shares, and those of the lowest frequencies, depend on the mesh.", "It would be 8% higher without four-phonon scattering, the same with one isotope of each element, and 1% lower by relaxation times, which treat every collision as resisting the flow. Tunnelling between modes gives 5% of it, or 0.27 W/(m K), which is left out of the shares of the heat above. Our own correction for the longest sound waves, which phono3py's mesh samples poorly, gives 10% of the conductivity. In grains of 100 nm, whose walls scatter every phonon, it is 3.63 W/(m K), or 74% as much. That includes 0.26 W/(m K) of tunnelling, which was calculated again with the walls' scattering added to the modes' widths. Of the heat in those grains, tunnelling aside, half is carried below 85 cm⁻¹ and nine tenths below 161, and the lowest three branches carry 90%. With tunnelling, the conductivity within such a grain is 4.36 W/(m K) along a, 4.36 along b and 2.18 along c. Tunnelling isn't calculated again for the mean values without four-phonon scattering and with one isotope of each element, but is held at 0.27 W/(m K).", "By the fitted force constants, the lowest optical mode at Γ is 222 cm⁻¹, moving the atoms mostly perpendicular to c, with 45% of its kinetic energy on N, 40% on Li and 15% on U; and the lowest mode of the waves that double the cell, at A, is 60 cm⁻¹, moving the atoms mostly perpendicular to c, with 95% of its kinetic energy on U. A mode can be low because its atoms are heavy, so these shares needn't show which atom is held most loosely.", "At 300 K its phonons are strongly damped. Heat then also shifts their frequencies, which is left out, and can change the value by a third or more.", "Its harmonic spectrum, by frozen waves, isn't settled, since shifts of the atoms by about 0.003 Å changed the energy or the moments by more than harmonic forces allow. So its stability isn't known, and the same may have spoilt the numbers here.", "The remaining notes are on the crystal's structure and ground state.", "The crystal's relaxation began in space group P-3 with 15 atoms in the primitive cell, and ended within 0.03 Å of the higher symmetry of space group P-3m1.", "The ground state's moments on uranium are the spins alone, without the orbital moments that spin–orbit coupling brings. The real moments on uranium, and their order, may be quite different, and in many such metals they vanish.", "The magnetic order is undecided, since the lowest states are too close to rank with confidence."]}, "run_times": {"this_property": ["Drawing of randomly displaced supercells: 1 s on 4 vCPUs (Intel Xeon).", "r²SCAN single point, 28 runs (spin-polarised): from 3.0 min (120 atoms, 2×2×2 k-mesh) to 70 min (150 atoms, 48 k-points) on 16 vCPUs, summing to 5.6 h.", "phono3py and FourPhonon, phonon Boltzmann transport with three-phonon scattering and randomly sampled four-phonon processes, after a fit of force constants to given forces (5 atoms, 2,475 three-phonon q-points): 2.0 min on 16 vCPUs (Intel Xeon).", "Together these used 90 vCPU-hours."]}}